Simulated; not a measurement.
{"material": "amorphous SiO₂/largely crystalline HfO₂ with an oxide layer of 50% Ta and 50% Y, at 3.6×10¹⁴ cations/cm²", "family": "thinner and thicker dipole layers between amorphous silica and largely crystalline hafnia", "design": {"dopant": "Y", "codopant": "Ta", "share": 50, "cations": 4}, "added_cations_1e14_per_cm2": {"Ta": 1.81, "Y": 1.81}, "method": "Learned potentials made this structure. NEP89 quenched the two films, and PET-MAD relaxed them, and then, with every mass set to 25 u, melted the middle of the stack at 5000 K, held it at 3200 K for 4.5 ps, cooled it to 1400 K in 9 ps and then to 100 K, and relaxed it. r²SCAN at 500 eV (PAW, Γ point, dipole correction) then relaxed it for up to 12 steps, towards 0.12 eV/Å. Atoms tagged 0 stayed where the potentials put them, and those tagged 2 moved as one body. The undoped stacks' and crystalline oxides' values were calculated beforehand in the DFT code, with the same PAW files. A threshold shift is the vacuum step of a blank, which is the same stack with a layer of HfO₂, less this stack's. The blank's layer has as many cations as this one. What HSE06 adds to the blank is taken from a blank with eight. No cell was tested for whether bonds still join the silica to the hafnia.", "check_against_measurements": "At this dose the method failed its check. With La, Al and Y, mean shifts from the blank were 0.165 V off, where predicting no shift gives 0.166, though the three came out in the measured order. From the stack with no layer, which wasn't the check's zero, they were 0.05 V off. The measured values were interpolated or scaled from other doses, and the other elements and quantities are unchecked at this one. Measured with Ta alone, in other stacks: about +0.1 V from a cap of unknown dose (Sato et al., VLSI Symposium 2008). Measured with Y alone, in other stacks: −0.14 V for 0.1 nm of its oxide, and −0.22 V for 0.7 nm (Zheng et al., IEEE Transactions on Electron Devices, 2022).", "limits": "There is no silicon channel, gate metal or fixed charge, and the layer was put at the interface by hand. The potentials have no explicit long-range electrostatics. PET-MAD's energies favour large dipoles more than r²SCAN's do, so it probably exaggerates differences between layers. The slab's free faces can set its gap. The melt's height is fixed by an assumed volume for each oxide, which the added thickness mostly repeats.", "note": "This is one small glass. Its step scatters from glass to glass by 0.6 to 1.2 V, depending on the layer, so only the mean of many is a prediction. A state's shares are as the DFT code divides it among the atoms, and another division would give other shares.", "zero_of_the_shifts": "The blank only adds HfO₂ to HfO₂, which should shift nothing, yet its vacuum step lies 0.21 ± 0.05 V from that of the stack with no layer, for an unknown cause. So the zero of these shifts is unsure by about that much, and those from the blank were mostly more negative than the measured ones. This layer's mean shift is negative from the blank and positive from the stack with no layer, so the calculation doesn't show which way it moves a threshold.", "threshold_shift_of_all_cells_V": {"mean": -0.13, "standard_error": 0.082, "cells": 127, "mean_from_the_stack_with_no_layer": 0.084}, "r2SCAN": {"vacuum_step_hafnia_less_silica_eV": -1.509, "slab_gap_eV": 3.505, "highest_filled_state_shares": {"Si": 0.03, "O": 0.94, "Hf": 0.01, "Ta": 0.0, "Y": 0.02}, "lowest_empty_state_shares": {"Si": 0.02, "O": 0.34, "Hf": 0.08, "Ta": 0.56, "Y": 0.0}, "threshold_shift_V": 0.442, "largest_force_left_eV_per_angstrom": 0.109, "dopants": {"Ta": {"effective_coordination_number": 5.14, "oxygen_bond_angstrom": 1.961, "share_of_its_oxygens_on_Si": 0.33, "share_of_its_oxygens_on_Hf": 0.75}, "Y": {"effective_coordination_number": 4.9, "oxygen_bond_angstrom": 2.216, "share_of_its_oxygens_on_Si": 0.83, "share_of_its_oxygens_on_Hf": 0.58}}, "Si_O_Si_bridges": 41, "oxygens_on_one_Si": 14, "O_O_bonds": 0}, "structure_from_the_learned_potentials": {"cell_angstrom": [10.5, 10.5, 28.0], "elements": "Si Si Si O O Si O Si O O O O O Si O Si O Si O O O Si O O Si O O O O O Si Si Si O Si Si O Si O O O O Si O Si O O O O O Si Si O O O Si Si O O O Si O O Si O O O O O O O O Hf O O O Hf O O O O O O O O O O O Hf Hf O O O O Hf O Hf Hf Hf Hf Hf O O O O Hf O Hf O Hf Hf O O O O Hf O O Hf O Hf Hf Hf O O Hf Hf O Hf Hf O O O O Hf O O O O O O O O O O Ta O O O O O Y O Y O Ta", "tags": "100000100111101010100010000011111100110000011010001111111110111101101000122212212212222111111221112121211212122211211122211221112212212111221221111111111111", "positions_angstrom": [[3.968, 6.447, 12.004], [4.351, 6.326, 8.825], [2.448, 8.462, 7.976], [2.838, 4.144, 6.136], [7.627, 9.33, 5.278], [5.653, 1.527, 7.726], [5.296, 9.03, 10.33], [7.677, 0.293, 5.973], [6.146, 0.677, 6.406], [7.603, 1.235, 18.51], [0.223, 7.517, 12.767], [3.918, 6.517, 10.342], [3.733, 4.858, 12.171], [7.079, 5.138, 6.079], [8.283, 8.097, 12.727], [1.261, 4.443, 6.386], [1.922, 3.739, 10.441], [0.442, 7.311, 6.327], [1.905, 10.16, 14.268], [1.574, 8.473, 6.593], [0.241, 3.421, 5.585], [9.214, 2.897, 5.901], [8.876, 5.514, 12.13], [8.537, 1.519, 5.242], [8.112, 7.9, 5.909], [5.745, 7.101, 8.667], [7.882, 7.853, 7.53], [10.353, 6.924, 7.778], [9.754, 4.163, 9.961], [9.889, 10.111, 12.504], [0.219, 7.452, 9.365], [9.721, 8.55, 12.074], [8.512, 4.808, 10.779], [0.844, 6.128, 10.043], [7.291, 6.694, 8.519], [4.309, 4.074, 6.815], [3.58, 0.342, 10.814], [7.6, 1.988, 11.118], [3.362, 9.729, 8.324], [4.557, 2.524, 7.127], [8.149, 4.062, 5.517], [8.451, 0.153, 7.391], [8.473, 1.536, 8.259], [9.682, 8.23, 10.413], [4.323, 10.052, 9.615], [7.405, 5.312, 7.67], [1.394, 8.523, 9.198], [3.285, 7.091, 7.891], [7.002, 2.208, 8.329], [9.685, 7.836, 5.474], [3.526, 10.18, 14.455], [1.655, 4.492, 14.484], [7.837, 6.224, 9.976], [2.922, 7.38, 12.74], [0.189, 1.591, 14.108], [9.352, 0.843, 13.446], [4.512, 1.083, 11.919], [8.55, 1.306, 9.908], [2.957, 9.784, 18.17], [4.376, 4.826, 8.249], [2.706, 3.687, 11.885], [7.432, 3.602, 10.859], [3.612, 2.386, 12.211], [0.791, 4.568, 9.606], [0.984, 4.418, 8.006], [5.226, 0.674, 8.945], [8.441, 4.447, 14.424], [9.368, 2.627, 7.499], [8.499, 1.791, 12.452], [7.318, 6.586, 5.344], [1.026, 5.926, 5.748], [5.529, 4.662, 5.889], [1.004, 10.017, 18.55], [3.835, 6.41, 20.935], [6.322, 1.164, 22.694], [3.835, 9.91, 20.937], [6.398, 2.95, 18.511], [6.365, 6.411, 20.738], [1.118, 6.406, 20.759], [2.223, 4.582, 17.967], [6.321, 4.662, 22.692], [3.523, 1.157, 22.755], [10.072, 6.25, 17.292], [8.762, 8.158, 22.758], [1.077, 4.657, 22.715], [6.322, 8.167, 22.688], [9.092, 2.904, 20.943], [5.18, 1.204, 19.154], [6.812, 9.792, 18.6], [3.995, 8.263, 17.232], [5.094, 8.155, 19.065], [10.399, 4.608, 19.187], [9.966, 7.982, 15.156], [6.364, 9.917, 20.734], [2.374, 6.408, 22.338], [4.75, 2.891, 17.247], [1.022, 6.288, 18.506], [3.828, 4.657, 16.579], [10.209, 1.155, 21.238], [8.764, 1.18, 16.694], [7.615, 9.909, 22.322], [2.229, 7.359, 17.24], [1.119, 9.909, 20.757], [5.19, 4.595, 19.185], [4.803, 6.366, 17.157], [2.374, 2.906, 22.338], [0.462, 10.468, 16.602], [10.206, 4.655, 21.24], [7.56, 7.81, 18.465], [7.615, 6.408, 22.325], [2.374, 9.908, 22.339], [9.091, 9.906, 20.941], [0.13, 8.261, 18.975], [10.472, 1.161, 19.131], [6.366, 2.907, 20.735], [0.849, 3.0, 18.492], [2.177, 1.653, 17.704], [3.45, 0.95, 15.532], [7.614, 2.905, 22.324], [3.522, 8.158, 22.754], [4.953, 4.66, 21.219], [6.198, 6.337, 18.684], [8.968, 7.769, 16.818], [1.119, 2.902, 20.756], [3.837, 2.909, 20.939], [9.196, 6.367, 13.927], [4.056, 0.986, 17.531], [10.365, 2.455, 16.762], [4.952, 8.162, 21.216], [4.954, 1.16, 21.218], [3.821, 8.784, 15.243], [1.078, 8.159, 22.715], [8.761, 4.655, 22.756], [0.443, 5.543, 14.599], [10.208, 8.158, 21.24], [7.316, 4.843, 17.853], [2.019, 3.223, 15.48], [7.43, 2.748, 16.546], [1.078, 1.159, 22.715], [8.764, 1.154, 22.757], [8.507, 0.578, 14.803], [9.092, 6.407, 20.946], [3.521, 4.659, 22.753], [5.429, 9.94, 17.143], [5.481, 6.714, 12.49], [1.359, 1.311, 15.544], [4.52, 0.11, 13.257], [2.881, 5.473, 14.996], [5.537, 4.539, 15.342], [7.776, 6.568, 15.687], [1.556, 3.843, 13.011], [6.672, 7.82, 11.326], [8.443, 9.755, 17.298], [1.691, 7.652, 14.445], [6.08, 1.399, 11.478], [7.295, 4.587, 15.823]]}, "structure_after_r2SCAN": {"cell_angstrom": [10.5, 10.5, 28.0], "elements": "Si Si Si O O Si O Si O O O O O Si O Si O Si O O O Si O O Si O O O O O Si Si Si O Si Si O Si O O O O Si O Si O O O O O Si Si O O O Si Si O O O Si O O Si O O O O O O O O Hf O O O Hf O O O O O O O O O O O Hf Hf O O O O Hf O Hf Hf Hf Hf Hf O O O O Hf O Hf O Hf Hf O O O O Hf O O Hf O Hf Hf Hf O O Hf Hf O Hf Hf O O O O Hf O O O O O O O O O O Ta O O O O O Y O Y O Ta", "tags": "100000100111101010100010000011111100110000011010001111111110111101101000122212212212222111111221112121211212122211211122211221112212212111221221111111111111", "positions_angstrom": [[3.945, 6.362, 11.991], [4.351, 6.326, 8.825], [2.448, 8.462, 7.976], [2.838, 4.144, 6.136], [7.627, 9.33, 5.278], [5.653, 1.527, 7.726], [5.301, 9.041, 10.315], [7.677, 0.293, 5.973], [6.146, 0.677, 6.406], [7.611, 1.144, 18.396], [0.21, 7.467, 12.711], [3.938, 6.516, 10.342], [3.715, 4.769, 12.077], [7.079, 5.138, 6.079], [8.264, 8.0, 12.682], [1.261, 4.443, 6.386], [1.89, 3.654, 10.389], [0.442, 7.311, 6.327], [1.889, 10.094, 14.142], [1.574, 8.473, 6.593], [0.241, 3.421, 5.585], [9.214, 2.897, 5.901], [8.911, 5.435, 12.079], [8.537, 1.519, 5.242], [8.112, 7.9, 5.909], [5.745, 7.101, 8.667], [7.882, 7.853, 7.53], [10.353, 6.924, 7.778], [9.721, 4.122, 9.902], [9.813, 10.056, 12.419], [0.228, 7.414, 9.357], [9.691, 8.484, 12.025], [8.489, 4.773, 10.727], [0.829, 6.084, 10.045], [7.291, 6.694, 8.519], [4.309, 4.074, 6.815], [3.55, 0.326, 10.786], [7.569, 1.975, 11.091], [3.362, 9.729, 8.324], [4.557, 2.524, 7.127], [8.149, 4.062, 5.517], [8.451, 0.153, 7.391], [8.473, 1.536, 8.259], [9.662, 8.178, 10.371], [4.321, 10.054, 9.602], [7.405, 5.312, 7.67], [1.406, 8.486, 9.208], [3.285, 7.091, 7.891], [7.002, 2.208, 8.329], [9.685, 7.836, 5.474], [3.507, 10.092, 14.342], [1.636, 4.415, 14.406], [7.815, 6.196, 9.974], [2.89, 7.293, 12.704], [0.172, 1.522, 13.998], [9.319, 0.789, 13.372], [4.495, 1.05, 11.889], [8.535, 1.289, 9.9], [2.957, 9.684, 18.05], [4.376, 4.826, 8.249], [2.667, 3.606, 11.831], [7.392, 3.585, 10.824], [3.554, 2.312, 12.234], [0.766, 4.528, 9.593], [0.984, 4.418, 8.006], [5.21, 0.694, 8.951], [8.478, 4.347, 14.345], [9.368, 2.627, 7.499], [8.462, 1.772, 12.425], [7.318, 6.586, 5.344], [1.026, 5.926, 5.748], [5.529, 4.662, 5.889], [1.007, 9.918, 18.413], [3.858, 6.306, 20.79], [6.345, 1.06, 22.549], [3.858, 9.805, 20.792], [6.402, 2.851, 18.364], [6.388, 6.306, 20.593], [1.14, 6.302, 20.614], [2.228, 4.502, 17.825], [6.344, 4.557, 22.547], [3.546, 1.052, 22.61], [10.039, 6.14, 17.177], [8.785, 8.054, 22.613], [1.1, 4.552, 22.57], [6.345, 8.062, 22.543], [9.114, 2.799, 20.798], [5.196, 1.086, 19.006], [6.793, 9.713, 18.465], [3.972, 8.163, 17.102], [5.07, 8.051, 18.928], [10.411, 4.502, 19.046], [9.958, 7.916, 15.086], [6.387, 9.813, 20.589], [2.397, 6.303, 22.193], [4.75, 2.774, 17.111], [1.01, 6.186, 18.358], [3.848, 4.54, 16.43], [10.232, 1.051, 21.093], [8.782, 1.088, 16.609], [7.638, 9.804, 22.177], [2.185, 7.296, 17.079], [1.142, 9.804, 20.612], [5.191, 4.488, 19.037], [4.773, 6.269, 17.023], [2.396, 2.801, 22.193], [0.445, 10.39, 16.479], [10.229, 4.55, 21.095], [7.525, 7.722, 18.337], [7.638, 6.304, 22.18], [2.397, 9.803, 22.194], [9.114, 9.802, 20.796], [0.116, 8.163, 18.838], [10.479, 1.061, 18.989], [6.389, 2.802, 20.59], [0.872, 2.911, 18.352], [2.183, 1.541, 17.586], [3.437, 0.862, 15.411], [7.637, 2.8, 22.179], [3.545, 8.053, 22.609], [4.976, 4.555, 21.074], [6.176, 6.242, 18.542], [8.954, 7.685, 16.73], [1.142, 2.797, 20.611], [3.86, 2.804, 20.794], [9.196, 6.288, 13.86], [4.058, 0.876, 17.393], [10.378, 2.371, 16.638], [4.975, 8.057, 21.071], [4.977, 1.055, 21.073], [3.785, 8.699, 15.132], [1.101, 8.054, 22.57], [8.784, 4.55, 22.611], [0.438, 5.474, 14.562], [10.23, 8.053, 21.095], [7.314, 4.761, 17.725], [2.023, 3.13, 15.373], [7.448, 2.668, 16.451], [1.101, 1.055, 22.57], [8.787, 1.05, 22.612], [8.491, 0.495, 14.73], [9.115, 6.303, 20.801], [3.544, 4.555, 22.608], [5.42, 9.833, 16.998], [5.449, 6.631, 12.508], [1.352, 1.222, 15.419], [4.538, 0.024, 13.183], [2.886, 5.376, 14.879], [5.54, 4.422, 15.212], [7.765, 6.478, 15.578], [1.498, 3.803, 12.926], [6.6, 7.77, 11.337], [8.448, 9.668, 17.205], [1.663, 7.57, 14.408], [6.05, 1.392, 11.45], [7.299, 4.502, 15.706]]}, "run_times": ["melt and quench of 2 cells with the learned potential PET-MAD, 64 runs (156 atoms): 2,221 to 5,518 s each on 4 vCPUs (AMD EPYC, Intel Xeon).", "r²SCAN relaxation, 127 runs (156 atoms): 96 to 543 s each on 16 vCPUs (AMD EPYC, Intel Xeon).", "HSE06 single point, 4 runs (156 atoms): 345 to 803 s each on 16 vCPUs (AMD EPYC, Intel Xeon)."]}